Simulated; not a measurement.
{"formula": "FeGeSbO6", "space_group": "P-31c", "property": "altermagnetism and spin splitting", "method": {"name": "r²SCAN+U (U = 2.5 eV on Fe)", "program": "dft", "known_error": "Its classing of a given order agreed with a second analysis for all 137 antiferromagnets in our tests, and r²SCAN overstated the largest splitting by 40% in the one metal that we set against photoemission (Yang et al., arXiv:2405.12575)."}, "notes": ["In the calculated order, spins are opposed in all of the Fe–Fe pairs at 4.38 Å and in none at 4.99 Å. The real crystal's pattern can be another.", "The remaining notes are on the crystal's structure and ground state.", "In our tests on oxides, the gap in r²SCAN with a U missed measured ones by 0.5 eV on average, and was about as often too wide as too narrow.", "r²SCAN+U can choose the wrong magnetic order, or give one to a crystal that really has none."], "caution": "The crystal's structure or ground state is in some doubt; see the notes after the results.", "values": {"is_altermagnet": true, "largest_spin_moment_within_a_sphere_μB": 4.1, "wave_type": "g", "mean_splitting_in_the_top_1_eV_of_filled_states_eV": 0.014, "mean_splitting_in_the_bottom_1_eV_of_empty_states_eV": 0.002, "largest_splitting_in_those_filled_states_eV": 0.087, "is_clearly_below_other_sorts_of_order": true, "best_other_order_less_best_altermagnet_meV_per_magnetic_atom": 7.3}, "structure": {"cell": {"a": 4.989, "c": 8.764}, "sites": [["Fe", "2b", 0, 0, 0], ["Ge", "2c", "1/3", "2/3", 0.25], ["Sb", "2d", "2/3", "1/3", 0.25], ["O", "12i", 0.013, 0.3519, 0.1309]], "relaxed_in": "r²SCAN+U (U = 2.5 eV on Fe)", "starting_structure": "a calculated one from the Alexandria database"}, "ground_state": {"method": "r²SCAN+U", "program": "dft", "energy_above_hull_meV_per_atom": 72, "magnetic_order": "antiferromagnetic"}, "notes_on_the_results": {"notes": ["It is an altermagnet, of g-wave type. No translation or inversion takes one spin's atoms to the other's, but a twofold rotation does. So the two spins' bands are split, with a sign that changes across four surfaces through Γ. Of the orders that were searched, the best that isn't an altermagnet lies 7.3 meV per Fe higher. That compares the best order of each sort on the structure and k-points of the search's rougher runs, and so leaves out what each gains by relaxing. An order that alternates from cell to cell is no altermagnet. For each of the 3 distinct ways to double the cell, the one that is most like this order was also run, with no atom moved from this order's own relaxed structure. The lowest of those, which alternates across the (101) planes, lies 9.4 meV per Fe higher. The energy that is given for the best other order counts the lowest of the doubled cells too.", "The splittings leave out spin–orbit coupling, and are between each band and the same band of the other spin at its k-point. A mean splitting is over a mesh of 1,009 k-points that is skewed to keep off the planes where symmetry allows no splitting. The largest splitting found in the top 1 eV of the filled states is 0.087 eV, between −0.91 and −0.82 eV from the valence top, at a point near k = (0.46, −0.14, 0.09). Bands are paired in order of energy, which understates a splitting where they cross. Here k is in the reciprocal axes of the conventional cell.", "The remaining notes are on the crystal's structure and ground state.", "Another structure of this formula, one built by analogy with a form of CrGeSbO₆, in space group P4_2nm, lies 63 meV per atom below the crystal."]}, "run_times": {"this_property": ["r²SCAN+U single point with band energies (18 atoms, 320 k-points, bands at 504 k-points, spin-polarised): 52 s on 16 vCPUs (AMD EPYC).", "r²SCAN+U single point, 4 runs (spin-polarised): from 7 s (18 atoms, 144 k-points) to 29 s (36 atoms, 72 k-points) on 16 vCPUs (AMD EPYC), summing to 73 s.", "Together these used 33 vCPU-minutes."]}}